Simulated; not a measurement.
{"formula": "IrPt2Al3", "space_group": "P4/mmm", "property": "Bader charges", "method": {"name": "r²SCAN, with Bader's analysis of the density", "program": "our DFT code", "known_error": "In our tests on over 100 crystals, our DFT code's and VASP's mean charges of an element differed by 0.01 e in the median, and by about 0.3 e at most, in perchlorates, where our DFT code's match a calculation with all the electrons."}, "notes": ["Sites are numbered by element in the order of the structure's list, and are given only where an element's atoms differ by 0.05 e or more.", "A Bader charge is not an oxidation state: in a salt it's usually smaller, and in an alloy it also counts how the atoms share the space.", "Our own script averages the atoms' charges, and gives any maximum of the density on a bond between two like atoms of a non-metal or metalloid to those atoms.", "Electrons between the atoms, as in an electride, count as an atom's unless the density has a maximum there.", "The values leave out spin–orbit coupling."], "values": {"mean_charges_e": {"Ir": -2.51, "Pt": -2.03, "Al": 2.19}, "charges_of_unlike_sites_e": {"Al1": 2.15, "Al2": 2.21}, "mean_basin_volumes_Å3": {"Ir": 23.7, "Pt": 23.3, "Al": 4.8}}, "structure": {"cell": {"a": 2.902, "c": 10.049}, "sites": [["Ir", "1a", 0, 0, 0], ["Pt", "2g", 0, 0, 0.3303], ["Al", "1d", 0.5, 0.5, 0.5], ["Al", "2h", 0.5, 0.5, 0.1583]], "relaxed_in": "r²SCAN", "starting_structure": "a calculated one from the Alexandria database"}, "ground_state": {"method": "r²SCAN", "program": "our DFT code", "energy_above_hull_meV_per_atom": 87, "magnetic_order": "none"}, "run_times": {"this_property": ["Our DFT code, r²SCAN single point with Bader charges (6 atoms, 1,014 k-points): 17 s on 4 vCPUs (AMD EPYC)."]}}